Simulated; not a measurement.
{"material": "amorphous In₂O₃", "defect": "interstitial C", "method": "These results are calculated by density functional theory, in the hybrid HSE06 unless a key names another functional. The film is modelled by 6 periodic cells, with no surface, which were chosen from 8 for a low energy and a wide gap. First the learned potential PET-MAD-S 1.6 quenched them from the melt at about 60 K/ps, with springs to keep hot anions from pairing. r²SCAN then aged each by keeping whichever of over 100 local disturbances lowered it, and r²SCAN+rVV10 relaxed it to zero stress. Plain r²SCAN then relaxed its atoms once more. Each site is a random hollow of a cell. The film only relaxes about the defect, and isn't melted or annealed with it, so an impurity that was there during growth may be bonded otherwise. The search can move the defect by a bond or more, and to another place at each charge. Our plane-wave PAW DFT code relaxed each charge at fixed volume and spin, first in r²SCAN (500 eV) from distorted starts and from the neighbouring charges' structures, and then in HSE06 (450 eV) from the best of those, at the k-point (¼, ¼, ¼), with Γ too for the band edges. Spin–orbit coupling and zero-point motion are left out. Charged cells have Kumagai and Oba's correction, and vertical levels that of Gake et al., both in our own code, with the film's dielectric constants from perturbation theory in r²SCAN, at Γ in one to three of its cells.", "known_error": "In our tests, mostly on vacancies, H and main-group guests in oxides and nitrides, a site's thermodynamic level in HSE06 moved by 0.05 eV in VASP at the same structures (root mean square), by 0.2 in a cell four times as large, and by 0.2 with 60% more starts, which moved a mean of six sites by 0.1. Most hardly moved, and a few by 1 eV or more. Those starts moved HSE06's vertical levels by 0.4 eV, and formation energies in both HSE06 and r²SCAN by 0.2, apart from two sites in Si₃N₄. Where we compared them, HSE06's gaps of such cells lay from about 1.5 eV under measured ones (SiO₂ and AlN) to about 1 over (Nb₂O₅), so whether a level near an edge is in a real film's gap isn't settled.", "check_against_measurements": "In HSE06, eleven vertical levels in amorphous oxides were 0.9 eV from measured absorption, photoemission and detrapping energies (root mean square), which misses our bar of 0.6, though an absorption also has the attraction that these leave out. The error in a change was 1.2 eV, against 2.1 for predicting none. HSE06's thermodynamic levels in two silicate glasses failed against redox potentials in melts: under 80% of pairs were in order, and changes were worse than predicting none. A melt compensates each charge and these cells don't, and the errors follow the defect's charge, by about 1 eV for each unit.", "definitions": "A level is the Fermi level at which two relaxed charges are equal in energy, whatever barrier lies between them. A vertical level keeps the atoms of its first charge, and has no attraction between electron and hole. Each method's edges are its own highest filled and lowest empty levels of the same cell with nothing added. They can be tail states, and they and the film's own traps can lie on the miscoordinated atoms that a fast quench leaves. U is the level at which a charge gains an electron less that at which it loses one. It is given only at sites where every carrier is on or beside the defect, and the spin on the C changes in both steps with no bond between anions made or broken, so its mean needn't be the difference of the mean levels. A carrier counts as spread if under about half of it lies in a sphere of 15 atoms' volume. So small a cell can't hold a shallow, hydrogen-like state. A state with no unpaired electron is spin-restricted. Each method has its own state of each charge, which is the lowest that it found, except that one with a spread carrier has to be 0.7 eV lower to count, and one with a carrier trapped elsewhere 0.5 eV. Charges that weren't tried can be lower, as the film itself can trap further carriers. A bond is any contact within 0.45 Å of the covalent radii's sum that no third atom bridges at over 80°. Formation energies have the Fermi level at the method's own valence edge, and exchange atoms with graphite. They leave out what the glass itself gained, where undoing the defect shows a gain. If the C held all the change, its formal valence would be the charge. An atom's spin or share is that in its Voronoi cell.", "charges_tried": ["+4", "+3", "+2", "+1", "0", "−1", "−2", "−3", "−4"], "site": "2 of 6", "place_angstrom": [6.66, 6.28, 5.94], "the_host_cells_atoms_by_number_of_bonds_in_r2scan": {"In": {"5": 19, "6": 22, "7": 1}, "O": {"3": 18, "4": 45}}, "structure_before_relaxing_made_from_the_r2scan_host": {"lattice_angstrom": [[11.011, 0.068, -0.165], [0.068, 11.144, -0.133], [-0.165, -0.133, 11.095]], "positions_angstrom": {"In1": [7.03, -0.02, 6.07], "In2": [4.35, 1.04, 2.38], "In3": [1.5, 3.74, 6.11], "In4": [4.07, 0.59, 5.66], "In5": [9.76, 1.9, 5.85], "In6": [2.06, 3.99, 1.46], "In7": [8.96, 6.76, 9.19], "In8": [4.43, 3.68, 4.16], "In9": [1.28, 1.37, 3.25], "In10": [10.32, 9.56, 10.02], "In11": [4.22, 0.92, 9.65], "In12": [7.34, 2.62, 3.41], "In13": [8.69, 1.76, 9.04], "In14": [-0.02, 4.13, 9.11], "In15": [7.25, 8.34, 1.1], "In16": [4.7, 8.83, 3.57], "In17": [3.18, 4.11, 9.5], "In18": [10.09, 4.4, 3.82], "In19": [7.63, 0.73, 0.72], "In20": [4.25, 5.98, 6.35], "In21": [1.49, 9.85, 4.96], "In22": [9.9, 9.94, 6.85], "In23": [6.92, 6.03, 3.45], "In24": [5.56, 6.45, 9.33], "In25": [1.92, 6.56, 4.07], "In26": [0.68, 6.75, 7.15], "In27": [6.13, 3.58, 0.26], "In28": [6.62, 7.95, 6.31], "In29": [1.81, 6.92, 10.54], "In30": [9.26, 10.92, 3.19], "In31": [5.74, 3.12, 7.5], "In32": [9.79, 3.22, 0.81], "In33": [9.64, 7.81, 4.27], "In34": [10.13, 6.5, 1.19], "In35": [7.06, 9.64, 9.37], "In36": [8.12, 4.97, 6.66], "In37": [1.24, 9.05, 1.87], "In38": [1.43, 0.95, 7.62], "In39": [1.14, 0.89, 10.77], "In40": [4.53, 5.98, 1.22], "In41": [3.15, 8.77, 7.74], "In42": [4.33, 9.76, 0.11], "O43": [5.11, 10.19, 2.05], "O44": [9.52, 5.24, 10.54], "O45": [8.65, 11.01, 9.92], "O46": [2.85, 0.16, 3.95], "O47": [2.54, 7.28, 6.13], "O48": [4.61, 4.86, 8.09], "O49": [2.59, 8.57, 3.64], "O50": [8.52, 7.2, 2.42], "O51": [8.08, 10.14, 1.71], "O52": [0.18, 7.49, 3.02], "O53": [2.35, 1.99, 9.32], "O54": [7.79, 3.33, 7.94], "O55": [5.53, 1.05, 7.16], "O56": [5.88, -0.08, 10.57], "O57": [8.72, 9.61, 4.87], "O58": [3.71, 6.19, 10.29], "O59": [3.35, 0.65, 0.51], "O60": [6.16, 1.99, 1.69], "O61": [5.39, 7.1, 4.83], "O62": [9.91, 8.45, 8.28], "O63": [7.83, 2.53, 10.87], "O64": [9.98, 5.62, 7.68], "O65": [8.27, 4.38, 2.69], "O66": [6.4, 5.63, 0.02], "O67": [8.12, 6.62, 5.2], "O68": [0.27, 2.66, 4.56], "O69": [1.69, 4.87, 7.91], "O70": [3.0, 2.7, 2.93], "O71": [0.55, 10.55, 0.57], "O72": [0.06, 2.7, 7.42], "O73": [5.48, 9.96, 5.2], "O74": [7.41, 9.51, 7.35], "O75": [1.59, 7.82, 8.71], "O76": [5.72, 7.46, 2.23], "O77": [2.99, 4.85, 5.04], "O78": [5.36, 1.8, 4.26], "O79": [8.74, 3.63, 5.21], "O80": [0.32, 10.54, 3.27], "O81": [2.81, 2.13, 6.41], "O82": [2.68, 5.85, 2.25], "O83": [4.92, 7.66, 7.63], "O84": [0.08, 0.13, 6.09], "O85": [0.31, 5.56, 5.18], "O86": [8.73, 0.65, 7.25], "O87": [5.87, 4.4, 5.75], "O88": [5.76, 8.32, 10.48], "O89": [10.94, 4.69, 1.92], "O90": [8.12, 1.07, 4.62], "O91": [10.43, 2.46, 10.0], "O92": [9.04, 1.66, 2.17], "O93": [0.21, 7.83, 0.25], "O94": [3.97, 3.93, 0.47], "O95": [3.68, 10.12, 9.2], "O96": [0.08, 8.41, 5.86], "O97": [0.82, 2.22, 1.38], "O98": [8.41, 8.28, 10.51], "O99": [1.36, 4.76, 10.62], "O100": [7.26, 6.47, 7.96], "O101": [0.39, 10.95, 8.88], "O102": [2.91, 8.42, 0.78], "O103": [5.14, 2.74, 9.5], "O104": [5.55, 4.65, 2.72], "O105": [2.72, 10.44, 6.56], "C106": [6.66, 6.28, 5.94]}}, "gap_in_hse06_ev": 2.09, "gap_in_r2scan_ev": 1.08, "levels": [{"charges": "+4/+3", "above_valence_edge_in_hse06_ev": null, "below_conduction_edge_in_hse06_ev": null, "notes_on_hse06": ["Here there is no value, as a carrier is spread over the cell at charge +3."]}, {"charges": "+3/+2", "above_valence_edge_in_hse06_ev": null, "below_conduction_edge_in_hse06_ev": null, "notes_on_hse06": ["Here there is no value, as a carrier is spread over the cell at charge +3."]}, {"charges": "+2/+1", "above_valence_edge_in_hse06_ev": null, "below_conduction_edge_in_hse06_ev": null, "notes_on_hse06": ["Here there is no value, as a carrier is spread over the cell at charge +1."]}, {"charges": "+1/0", "above_valence_edge_in_hse06_ev": null, "below_conduction_edge_in_hse06_ev": null, "notes_on_hse06": ["Here there is no value, as a carrier is spread over the cell at charge +1 and 0."]}, {"charges": "0/−1", "above_valence_edge_in_hse06_ev": null, "below_conduction_edge_in_hse06_ev": null, "notes_on_hse06": ["Here there is no value, as a carrier is spread over the cell at charge 0 and −1."]}, {"charges": "−1/−2", "above_valence_edge_in_hse06_ev": null, "below_conduction_edge_in_hse06_ev": null, "notes_on_hse06": ["Here there is no value, as a carrier is spread over the cell at charge −1."]}, {"charges": "−2/−3", "above_valence_edge_in_hse06_ev": null, "below_conduction_edge_in_hse06_ev": null, "notes_on_hse06": ["Here there is no value, as a carrier is spread over the cell at charge −3."]}, {"charges": "−3/−4", "above_valence_edge_in_hse06_ev": null, "below_conduction_edge_in_hse06_ev": null, "notes_on_hse06": ["Here there is no value, as a carrier is spread over the cell at charge −3 and −4."]}, {"charges": "+4/+2", "above_valence_edge_in_hse06_ev": 2.17, "below_conduction_edge_in_hse06_ev": -0.08, "above_valence_edge_in_r2scan_ev": 1.31, "notes_on_hse06": ["Here it lies above the conduction edge, so charge +2 is at best metastable."]}], "vertical_levels": [{"from_charge": "+2", "to_charge": "+3", "above_valence_edge_in_hse06_ev": -0.4, "below_conduction_edge_in_hse06_ev": 2.49, "notes_on_hse06": ["Here it lies within the valence band."]}, {"from_charge": "−2", "to_charge": "−1", "above_valence_edge_in_hse06_ev": 2.03, "below_conduction_edge_in_hse06_ev": 0.06}], "states_in_hse06": [{"charge": "+4", "unpaired_electrons": 0, "lowest_of_the_charges_tried_at_fermi_levels": "throughout the gap", "formation_energy_in_r2scan_ev": -3.61, "correction_included_in_hse06_ev": 2.07, "bonds_of_the_added_C": "O at 1.25, O at 1.26, O at 1.33 Å", "unpaired_electrons_tried_in_either_method": [0], "starts": {"HSE06": 1, "r²SCAN": 9}, "largest_force_ev_per_angstrom": 0.053, "relaxed_positions_of_atoms_that_moved_over_0.15_angstrom": {"In1": [7.01, -0.22, 6.03], "In4": [3.94, 0.88, 5.62], "In6": [1.95, 3.96, 1.33], "In8": [3.97, 3.79, 3.74], "In11": [4.15, 0.83, 9.74], "In15": [7.22, 8.58, 1.14], "In20": [3.67, 5.87, 6.87], "In23": [7.17, 5.82, 2.26], "In26": [0.58, 6.93, 7.11], "In27": [6.06, 3.47, 0.17], "In28": [6.63, 7.81, 6.37], "In29": [1.84, 6.95, 10.3], "In31": [5.91, 2.98, 7.6], "In34": [10.28, 6.54, 1.12], "In36": [8.39, 5.02, 6.68], "In40": [4.29, 6.24, 1.07], "In41": [3.28, 8.88, 7.61], "O48": [4.79, 4.68, 8.12], "O50": [8.61, 7.29, 2.25], "O54": [7.92, 3.3, 7.85], "O55": [5.56, 1.04, 6.93], "O58": [3.75, 6.14, 10.09], "O61": [5.39, 6.41, 5.06], "O64": [10.11, 5.7, 7.75], "O65": [8.38, 4.2, 2.43], "O66": [6.33, 5.54, 0.34], "O67": [8.2, 6.71, 5.36], "O69": [1.89, 4.96, 7.86], "O70": [2.85, 2.56, 2.65], "O73": [5.68, 9.41, 5.22], "O75": [1.72, 7.9, 8.55], "O77": [3.02, 4.78, 5.2], "O78": [5.14, 2.08, 4.2], "O81": [2.68, 2.19, 6.54], "O82": [2.98, 5.49, 2.58], "O87": [6.26, 4.53, 5.86], "O100": [7.33, 6.41, 8.09], "O102": [3.04, 8.12, 0.81], "O103": [5.11, 2.58, 9.5], "O104": [5.95, 4.74, 3.7], "C106": [5.89, 5.27, 4.92]}}, {"charge": "+3", "unpaired_electrons": 1, "carriers": "some spread over the cell", "bonds_of_the_added_C": "O at 1.25, O at 1.26, O at 1.33 Å", "atoms_with_most_spin": [{"atom": "In33", "spin": 0.02, "from_the_added_atom_angstrom": 4.5, "bonds": "O at 2.09, O at 2.11, O at 2.15, O at 2.19, O at 2.27 Å"}], "unpaired_electrons_tried_in_either_method": [1], "starts": {"HSE06": 2, "r²SCAN": 16}, "largest_force_ev_per_angstrom": 0.006, "relaxed_positions_of_atoms_that_moved_over_0.15_angstrom": {"In1": [7.01, -0.21, 6.03], "In4": [3.94, 0.88, 5.62], "In6": [1.96, 3.96, 1.33], "In8": [3.98, 3.8, 3.74], "In15": [7.22, 8.58, 1.14], "In20": [3.68, 5.88, 6.86], "In23": [7.17, 5.83, 2.25], "In26": [0.59, 6.94, 7.11], "In27": [6.06, 3.47, 0.17], "In28": [6.64, 7.81, 6.37], "In29": [1.83, 6.95, 10.29], "In31": [5.92, 2.98, 7.6], "In34": [10.28, 6.54, 1.12], "In36": [8.39, 5.02, 6.69], "In40": [4.29, 6.25, 1.07], "In41": [3.29, 8.88, 7.6], "O48": [4.8, 4.68, 8.12], "O50": [8.61, 7.29, 2.24], "O54": [7.92, 3.3, 7.85], "O55": [5.56, 1.04, 6.94], "O58": [3.75, 6.14, 10.09], "O61": [5.39, 6.4, 5.07], "O64": [10.12, 5.7, 7.75], "O65": [8.39, 4.21, 2.42], "O66": [6.33, 5.55, 0.32], "O67": [8.19, 6.71, 5.36], "O69": [1.9, 4.98, 7.86], "O70": [2.86, 2.56, 2.65], "O71": [0.67, 10.46, 0.57], "O73": [5.67, 9.41, 5.22], "O75": [1.72, 7.91, 8.55], "O77": [3.02, 4.79, 5.2], "O78": [5.14, 2.08, 4.21], "O81": [2.68, 2.2, 6.55], "O82": [2.99, 5.49, 2.58], "O87": [6.27, 4.53, 5.87], "O100": [7.34, 6.41, 8.08], "O102": [3.03, 8.13, 0.8], "O104": [5.96, 4.75, 3.7], "C106": [5.9, 5.26, 4.93]}}, {"charge": "+2", "unpaired_electrons": 0, "carriers": "on or beside the defect", "formation_energy_in_r2scan_ev": -1.0, "correction_included_in_hse06_ev": 0.57, "bonds_of_the_added_C": "O at 1.27, O at 1.29, In at 2.24 Å", "unpaired_electrons_tried_in_either_method": [0, 2], "starts": {"HSE06": 1, "r²SCAN": 26}, "largest_force_ev_per_angstrom": 0.043, "relaxed_positions_of_atoms_that_moved_over_0.15_angstrom": {"In1": [6.99, -0.19, 5.99], "In4": [3.94, 0.84, 5.63], "In8": [4.22, 3.82, 3.93], "In16": [4.63, 8.92, 3.47], "In20": [3.63, 5.84, 6.89], "In23": [7.23, 5.95, 3.18], "In26": [0.57, 6.91, 7.12], "In28": [6.56, 7.8, 6.36], "In31": [5.91, 2.88, 7.71], "In36": [8.28, 5.0, 6.7], "In40": [4.49, 6.15, 1.16], "O48": [4.78, 4.69, 8.17], "O50": [8.62, 7.26, 2.26], "O54": [7.92, 3.26, 7.9], "O55": [5.51, 0.94, 7.03], "O61": [5.55, 6.0, 5.45], "O65": [8.53, 4.35, 2.46], "O67": [8.1, 6.74, 5.03], "O69": [1.84, 4.96, 7.87], "O71": [0.68, 10.47, 0.57], "O73": [5.66, 9.38, 5.18], "O76": [5.76, 7.38, 2.45], "O77": [2.94, 4.81, 5.18], "O78": [5.16, 1.8, 4.17], "O81": [2.67, 2.17, 6.52], "O82": [3.01, 5.6, 2.56], "O83": [4.83, 7.53, 7.64], "O87": [5.63, 3.84, 5.74], "O89": [11.1, 4.73, 1.9], "O102": [3.05, 8.19, 0.86], "O103": [5.16, 2.62, 9.62], "O104": [5.95, 4.37, 2.99], "C106": [6.2, 4.97, 5.88]}}, {"charge": "+1", "unpaired_electrons": 1, "carriers": "some spread over the cell", "bonds_of_the_added_C": "O at 1.27, O at 1.29, In at 2.24 Å", "atoms_with_most_spin": [{"atom": "In16", "spin": 0.02, "from_the_added_atom_angstrom": 4.9, "bonds": "O at 2.02, O at 2.06, O at 2.08, O at 2.16 Å"}], "unpaired_electrons_tried_in_either_method": [1], "starts": {"HSE06": 2, "r²SCAN": 29}, "largest_force_ev_per_angstrom": 0.019, "relaxed_positions_of_atoms_that_moved_over_0.15_angstrom": {"In1": [6.98, -0.18, 6.0], "In4": [3.94, 0.83, 5.64], "In8": [4.21, 3.82, 3.93], "In20": [3.63, 5.84, 6.89], "In23": [7.23, 5.95, 3.17], "In26": [0.57, 6.91, 7.13], "In28": [6.57, 7.8, 6.35], "In31": [5.92, 2.88, 7.72], "In36": [8.28, 5.0, 6.7], "In40": [4.48, 6.15, 1.16], "O48": [4.79, 4.69, 8.17], "O50": [8.61, 7.26, 2.26], "O55": [5.51, 0.94, 7.06], "O61": [5.55, 5.99, 5.45], "O65": [8.53, 4.35, 2.46], "O67": [8.1, 6.74, 5.03], "O69": [1.85, 4.95, 7.87], "O71": [0.68, 10.47, 0.57], "O73": [5.65, 9.39, 5.2], "O76": [5.75, 7.38, 2.45], "O77": [2.94, 4.81, 5.18], "O78": [5.16, 1.8, 4.18], "O81": [2.67, 2.17, 6.52], "O82": [3.02, 5.59, 2.57], "O83": [4.83, 7.53, 7.64], "O87": [5.64, 3.83, 5.74], "O89": [11.1, 4.73, 1.9], "O102": [3.04, 8.19, 0.85], "O103": [5.16, 2.62, 9.63], "O104": [5.94, 4.37, 2.98], "C106": [6.2, 4.96, 5.88]}}, {"charge": "0", "unpaired_electrons": 0, "carriers": "some spread over the cell", "bonds_of_the_added_C": "O at 1.27, O at 1.28, In at 2.24 Å", "other_minima": [{"uncorrected_energy_over_this_in_hse06_ev": 0.26, "unpaired_electrons": 0, "carriers": "some trapped elsewhere in the film"}], "unpaired_electrons_tried_in_either_method": [0, 2], "starts": {"HSE06": 2, "r²SCAN": 32}, "largest_force_ev_per_angstrom": 0.005, "relaxed_positions_of_atoms_that_moved_over_0.15_angstrom": {"In1": [6.98, -0.18, 6.0], "In4": [3.95, 0.82, 5.64], "In8": [4.22, 3.82, 3.93], "In20": [3.63, 5.84, 6.89], "In23": [7.23, 5.95, 3.17], "In26": [0.56, 6.92, 7.13], "In28": [6.57, 7.81, 6.35], "In31": [5.92, 2.88, 7.72], "In36": [8.28, 5.0, 6.7], "In40": [4.48, 6.16, 1.16], "O48": [4.8, 4.69, 8.17], "O50": [8.61, 7.27, 2.26], "O55": [5.5, 0.93, 7.08], "O61": [5.55, 5.98, 5.45], "O65": [8.53, 4.35, 2.45], "O66": [6.38, 5.65, 0.17], "O67": [8.1, 6.74, 5.04], "O69": [1.86, 4.94, 7.88], "O71": [0.68, 10.46, 0.56], "O73": [5.64, 9.4, 5.21], "O76": [5.75, 7.38, 2.46], "O77": [2.94, 4.81, 5.18], "O78": [5.16, 1.8, 4.18], "O81": [2.67, 2.16, 6.51], "O82": [3.03, 5.58, 2.58], "O83": [4.84, 7.53, 7.63], "O87": [5.64, 3.82, 5.74], "O89": [11.11, 4.73, 1.9], "O102": [3.04, 8.18, 0.85], "O103": [5.16, 2.62, 9.63], "O104": [5.94, 4.36, 2.98], "C106": [6.2, 4.96, 5.88]}}, {"charge": "−1", "unpaired_electrons": 1, "carriers": "some spread over the cell", "bonds_of_the_added_C": "O at 1.26, O at 1.27, In at 2.20 Å", "shortest_new_or_shortened_unbridged_contacts_between_the_films_cations": ["In16–In28 at 2.92 Å"], "atoms_with_most_spin": [{"atom": "In28", "spin": 0.04, "from_the_added_atom_angstrom": 3.2, "bonds": "O at 2.14, O at 2.17, O at 2.46, In at 2.92 Å"}], "other_minima": [{"uncorrected_energy_over_this_in_hse06_ev": 0.39, "unpaired_electrons": 1}], "unpaired_electrons_tried_in_either_method": [1, 3], "starts": {"HSE06": 2, "r²SCAN": 36}, "largest_force_ev_per_angstrom": 0.029, "relaxed_positions_of_atoms_that_moved_over_0.15_angstrom": {"In1": [6.84, 0.09, 6.2], "In4": [3.91, 0.79, 5.66], "In7": [9.02, 6.89, 9.1], "In8": [4.25, 3.8, 3.95], "In13": [8.88, 1.74, 9.09], "In16": [4.81, 8.88, 3.67], "In17": [3.28, 4.02, 9.63], "In20": [3.65, 5.83, 6.87], "In22": [9.67, 9.88, 6.64], "In23": [7.25, 5.88, 3.0], "In26": [0.58, 6.88, 7.04], "In27": [6.15, 3.6, 0.47], "In28": [6.22, 8.06, 6.1], "In29": [1.85, 6.93, 10.36], "In31": [5.99, 3.01, 7.89], "In33": [9.69, 7.83, 4.04], "In34": [10.31, 6.47, 1.04], "In36": [8.27, 5.03, 6.62], "In40": [4.45, 6.23, 1.11], "O44": [9.62, 5.37, 10.36], "O46": [2.69, 0.21, 3.96], "O48": [4.78, 4.72, 8.18], "O50": [8.66, 7.22, 2.12], "O52": [0.31, 7.43, 2.92], "O54": [8.0, 3.33, 7.96], "O55": [5.35, 1.09, 7.4], "O57": [8.67, 9.5, 4.73], "O58": [3.75, 6.16, 10.12], "O61": [5.56, 5.81, 5.34], "O62": [9.96, 8.58, 8.2], "O65": [8.49, 4.22, 2.37], "O67": [8.6, 6.18, 4.65], "O69": [1.84, 4.96, 7.85], "O71": [0.76, 10.47, 0.54], "O73": [5.25, 10.26, 5.27], "O74": [7.28, 9.49, 7.27], "O76": [5.82, 7.35, 2.35], "O77": [2.97, 4.79, 5.18], "O78": [5.13, 1.83, 4.2], "O79": [8.64, 3.54, 5.08], "O81": [2.59, 2.13, 6.44], "O82": [3.01, 5.64, 2.56], "O83": [4.76, 7.55, 7.62], "O87": [5.7, 3.7, 5.81], "O90": [7.95, 1.0, 4.67], "O91": [10.48, 2.58, 10.07], "O93": [0.31, 7.87, 0.15], "O94": [4.01, 4.09, 0.61], "O101": [0.37, 11.14, 9.02], "O102": [3.07, 8.17, 0.79], "O103": [5.15, 2.7, 9.76], "O104": [5.94, 4.3, 2.91], "C106": [6.22, 4.86, 5.85]}}, {"charge": "−2", "unpaired_electrons": 0, "carriers": "on or beside the defect", "formation_energy_in_r2scan_ev": 8.98, "correction_included_in_hse06_ev": 0.32, "bonds_of_the_added_C": "O at 1.42, In at 2.10, In at 2.13, In at 2.17 Å", "other_minima": [{"uncorrected_energy_over_this_in_hse06_ev": -0.55, "unpaired_electrons": 0, "carriers": "some spread over the cell"}, {"uncorrected_energy_over_this_in_hse06_ev": 0.38, "unpaired_electrons": 2, "carriers": "some away from the defect"}], "unpaired_electrons_tried_in_either_method": [0, 2], "starts": {"HSE06": 3, "r²SCAN": 32}, "largest_force_ev_per_angstrom": 0.039, "relaxed_positions_of_atoms_that_moved_over_0.15_angstrom": {"In18": [10.07, 4.58, 3.92], "In25": [2.07, 6.58, 4.11], "In33": [9.78, 8.08, 3.99], "In36": [7.93, 4.88, 6.67], "O50": [8.64, 7.26, 2.28], "O52": [0.34, 7.49, 2.91], "O61": [5.15, 7.12, 4.83], "O65": [8.43, 4.28, 2.51], "O67": [9.31, 6.4, 4.98], "O85": [0.61, 5.45, 5.22], "O87": [5.74, 4.24, 5.83], "O100": [7.27, 6.41, 8.19], "C106": [7.91, 6.43, 5.21]}}, {"charge": "−3", "unpaired_electrons": 1, "carriers": "some spread over the cell", "bonds_of_the_added_C": "O at 1.42, In at 2.11, In at 2.13, In at 2.17 Å", "atoms_with_most_spin": [{"atom": "In30", "spin": 0.03, "from_the_added_atom_angstrom": 5.2, "bonds": "O at 2.05, O at 2.10, O at 2.10, O at 2.13, O at 2.19 Å"}], "other_minima": [{"uncorrected_energy_over_this_in_hse06_ev": 0.19, "unpaired_electrons": 1}], "unpaired_electrons_tried_in_either_method": [1], "starts": {"HSE06": 3, "r²SCAN": 30}, "largest_force_ev_per_angstrom": 0.011, "relaxed_positions_of_atoms_that_moved_over_0.15_angstrom": {"In18": [10.08, 4.6, 3.93], "In25": [2.07, 6.58, 4.12], "In33": [9.78, 8.11, 3.98], "In36": [7.92, 4.89, 6.67], "O50": [8.63, 7.26, 2.28], "O52": [0.34, 7.48, 2.92], "O61": [5.14, 7.11, 4.82], "O65": [8.42, 4.31, 2.52], "O67": [9.31, 6.42, 4.98], "O85": [0.61, 5.46, 5.23], "O87": [5.74, 4.24, 5.82], "O100": [7.27, 6.4, 8.2], "C106": [7.9, 6.44, 5.21]}}, {"charge": "−4", "unpaired_electrons": 0, "carriers": "some spread over the cell", "bonds_of_the_added_C": "O at 1.43, In at 2.11, In at 2.14, In at 2.18 Å", "unpaired_electrons_tried_in_either_method": [0], "starts": {"HSE06": 1, "r²SCAN": 29}, "largest_force_ev_per_angstrom": 0.019, "relaxed_positions_of_atoms_that_moved_over_0.15_angstrom": {"In18": [10.07, 4.61, 3.94], "In25": [2.07, 6.58, 4.12], "In32": [9.71, 3.34, 0.87], "In33": [9.77, 8.12, 3.98], "In36": [7.91, 4.91, 6.68], "O50": [8.62, 7.27, 2.28], "O52": [0.33, 7.47, 2.92], "O61": [5.1, 7.1, 4.8], "O65": [8.41, 4.33, 2.53], "O67": [9.28, 6.45, 5.0], "O85": [0.6, 5.47, 5.24], "O87": [5.73, 4.23, 5.82], "O100": [7.28, 6.37, 8.23], "C106": [7.87, 6.46, 5.21]}}]}